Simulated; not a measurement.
{"formula": "Pt2Bi3Te", "space_group": "P-3m1", "property": "Bader charges", "method": {"name": "r²SCAN+rVV10, with Bader's analysis of the density", "program": "our DFT code", "known_error": "In our tests on over 100 crystals, our DFT code's and VASP's mean charges of an element differed by 0.01 e in the median, and by about 0.3 e at most, in perchlorates, where our DFT code's match a calculation with all the electrons."}, "notes": ["Sites are numbered by element in the order of the structure's list, and are given only where an element's atoms differ by 0.05 e or more.", "A Bader charge is not an oxidation state: in a salt it's usually smaller, and in an alloy it also counts how the atoms share the space.", "Our own script averages the atoms' charges, and gives any maximum of the density on a bond between two like atoms of a non-metal or metalloid to those atoms.", "Electrons between the atoms, as in an electride, count as an atom's unless the density has a maximum there.", "The values leave out spin–orbit coupling."], "caution": "The crystal's structure or ground state is in some doubt; see the notes after the results.", "values": {"mean_charges_e": {"Pt": -0.8, "Bi": 0.49, "Te": 0.13}, "charges_of_unlike_sites_e": {"Pt1": -0.97, "Pt2": -0.74}, "mean_basin_volumes_Å3": {"Pt": 23.4, "Bi": 27.8, "Te": 28.4}}, "structure": {"cell": {"a": 8.121, "c": 5.548}, "sites": [["Pt", "1a", 0, 0, 0], ["Pt", "3e", 0.5, 0, 0], ["Bi", "6i", 0.1637, 0.8363, 0.2691], ["Te", "2d", "1/3", "2/3", 0.7769]], "relaxed_in": "r²SCAN+rVV10", "starting_structure": "a calculated one from the Alexandria database"}, "ground_state": {"method": "r²SCAN+rVV10", "program": "our DFT code", "energy_above_hull_meV_per_atom": 22, "magnetic_order": "none"}, "notes_on_the_results": {"notes": ["The remaining notes are on the crystal's structure and ground state.", "Another structure of this formula, one built by analogy with a form of Pt₂Bi₃Sb, in space group P2_1, lies 14 meV per atom below the crystal."]}, "run_times": {"this_property": ["Our DFT code, r²SCAN+rVV10 single point with Bader charges (12 atoms, 252 k-points): 15 s on 16 vCPUs (AMD EPYC)."]}}